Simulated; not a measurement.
{"formula": "LaFe2SnO6", "space_group": "P1", "property": "effective masses", "method": {"name": "r²SCAN+U without spin–orbit coupling or phonons, as the bare bands' conductivity masses, averaged over each edge's carriers at 300 K", "program": "The DFT code and BoltzTraP2 26.3.1"}, "notes": ["A carrier's mass is the harmonic mean over directions.", "The distance to the next band is the least at one k-point, among the states within 0.1 eV of the edge.", "A density-of-states mass is that of one band with both spins which would hold as many carriers.", "The moments are held in their order, which a real crystal may have lost at 300 K. Another order, even of nearly the same energy, can halve or double a heavy mass.", "These masses can depend strongly on the U, and with the same U two codes differed by a quarter in one of our tests. Real carriers in such a crystal may hop as small polarons, which are left out.", "Coordinates of k are in the reciprocal axes of the conventional cell.", "The remaining notes are on the crystal's structure and ground state.", "In our tests on oxides, the gap in r²SCAN with a U missed measured ones by 0.5 eV on average, and was about as often too wide as too narrow.", "r²SCAN+U can choose the wrong magnetic order, or give one to a crystal that really has none."], "caution": "Some of these results are doubtful; see the notes after them.", "values": {"electron_mass_mₑ": 1.4, "electron_masses_by_direction_mₑ": {"at 8° from [1−10]": 0.98, "at 8° from [110]": 0.99, "normal to the ab plane": 7.1}, "electron_density_of_states_mass_mₑ": 0.92, "effective_density_of_conduction_states_at_300_K_per_cm3": 2.2e+19, "conduction_bottom_at": "Γ", "distance_to_the_next_conduction_band_of_its_spin_eV": 0.41, "distance_to_the_conduction_bottom_of_the_other_spin_eV": 0.71, "hole_mass_mₑ": 13, "hole_masses_by_direction_mₑ": {"at 18° from [011]": 7.1, "at 6° from [11−1]": 16, "at 24° from [111]": 39}, "hole_density_of_states_mass_mₑ": 8.1, "effective_density_of_valence_states_at_300_K_per_cm3": 5.8e+20, "valence_top_at": "zone-boundary point k = (0, 0, 0.5)", "distance_to_the_next_valence_band_of_its_spin_eV": 1.28, "distance_to_the_valence_top_of_the_other_spin_eV": 1.06}, "structure": {"cell": {"a": 5.412, "b": 5.415, "c": 5.744, "alpha": 116.78, "beta": 91.15, "gamma": 119.84}, "sites": [["La", "1a", 0, 0, 0], ["Fe", "1a", 0.2243, 0.4511, 0.6675], ["Fe", "1a", 0.7428, 0.4782, 0.1989], ["Sn", "1a", 0.5261, 0.0558, 0.572], ["O", "1a", 0.1273, 0.5861, 0.397], ["O", "1a", 0.3912, 0.3307, 0.8762], ["O", "1a", 0.4425, 0.2806, 0.4021], ["O", "1a", 0.5481, 0.9327, 0.8683], ["O", "1a", 0.8255, 0.967, 0.4013], ["O", "1a", 0.9435, 0.4932, 0.8649]], "relaxed_in": "r²SCAN+U (U = 2.5 eV on Fe)", "starting_structure": "a calculated one from the Alexandria database"}, "ground_state": {"method": "r²SCAN+U", "program": "dft", "energy_above_hull_meV_per_atom": 86, "magnetic_order": "ferrimagnetic"}, "notes_on_the_results": {"notes": ["The remaining notes are on the crystal's structure and ground state.", "The lowest calculated mixture of competing phases rests on the fitted energy of Fe, with which that metal's compounds are usually off by 0.1 eV for each of its atoms, and seldom by over 0.3. Alloys and other metal-rich compounds of Fe are left out in r²SCAN+U, and one of them might lower the mixture."], "on_the_method": {"known_error": "We have no test on magnets or on bands as narrow as its holes', whose masses depend strongly on the functional and the U, and whose real carriers often hop as small polarons."}}, "run_times": {"this_property": ["r²SCAN+U single point with band energies, 5 runs (10 atoms, 7×7×7 k-mesh, spin-polarised): from 36 s to 53 s (both of those: bands at 320 k-points) on 16 vCPUs (AMD EPYC), summing to 3.5 min.", "BoltzTraP2, band interpolation and Boltzmann transport (10 atoms, 3 bands, 691 irreducible k-points): 14 s on 4 vCPUs (AMD EPYC).", "Together these used 58 vCPU-minutes."]}}